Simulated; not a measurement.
{"formula": "SrOsF6", "space_group": "P-1", "property": "Bader charges", "method": {"name": "r²SCAN, with Bader's analysis of the density", "program": "our DFT code", "known_error": "In our tests on over 100 crystals, our DFT code's and VASP's mean charges of an element differed by 0.01 e in the median, and by about 0.3 e at most, in perchlorates, where our DFT code's match a calculation with all the electrons."}, "notes": ["A Bader charge is not an oxidation state: in a salt it's usually smaller, and in an alloy it also counts how the atoms share the space.", "Our own script averages the atoms' charges, and gives any maximum of the density on a bond between two like atoms of a non-metal or metalloid to those atoms.", "The values leave out spin–orbit coupling.", "The remaining notes are on the crystal's structure and ground state.", "The magnetic orders were compared without spin–orbit coupling, which is strong on Os, and can change which is lowest.", "r²SCAN can choose the wrong magnetic order, or give one to a crystal that really has none."], "caution": "The crystal's structure or ground state is in some doubt; see the notes after the results.", "structure": {"cell": {"a": 4.629, "b": 4.658, "c": 4.949, "alpha": 96.63, "beta": 97.39, "gamma": 98.04}, "sites": [["Sr", "1a", 0, 0, 0], ["Os", "1h", 0.5, 0.5, 0.5], ["F", "2i", 0.1579, 0.2622, 0.5744], ["F", "2i", 0.2529, 0.5534, 0.16], ["F", "2i", 0.4449, 0.8445, 0.7488]], "relaxed_in": "r²SCAN", "starting_structure": "a calculated one, made by putting other elements into a structure from the Materials Project or the Crystallography Open Database and relaxing it with the learned potential PET-OMat"}, "values": {"mean_charges_e": {"Sr": 1.78, "Os": 2.34, "F": -0.69}, "mean_basin_volumes_Å3": {"Sr": 16.6, "Os": 11.9, "F": 12.6}}, "ground_state": {"method": "r²SCAN", "program": "our DFT code", "energy_above_hull_meV_per_atom": 0, "magnetic_order": "antiferromagnetic", "kind_of_order_is_decided_in_this_method": false}, "notes_on_the_results": {"notes": ["The remaining notes are on the crystal's structure and ground state.", "The crystal's relaxation began in space group R-3 with 8 atoms in the primitive cell, and didn't keep that symmetry.", "The magnetic order is undecided, since the lowest states are too close to rank with confidence.", "The gap depends on the order: in r²SCAN and on the same k-points, another state, with a net moment of 2.0 μB per formula unit, has a gap that is 0.17 eV narrower.", "Without a U, the gap in r²SCAN of a compound with moments on an open d shell can be several times too narrow.", "By the formula's charges, its Os has four 5d electrons, and in an octahedron spin–orbit coupling usually leaves such an ion with no moment (J = 0). So the real crystal may well have no moments on Os, and no order of them. In our tests K₂OsBr₆ and Ba₂YIrO₆ kept their moments even with the coupling, though both are really non-magnetic (Warzanowski et al., doi:10.1103/PhysRevB.108.125120, 2023; and Hammerath et al., arXiv:1707.06027, 2017)."]}, "run_times": {"this_property": ["Our DFT code, r²SCAN single point with Bader charges (16 atoms, 210 k-points, spin-polarised): 64 s on 16 vCPUs (Intel Xeon)."]}}